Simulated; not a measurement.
{"formula": "YTi2Nb", "space_group": "P4/mmm", "property": "orbital make-up of the electronic states", "method": {"name": "r²SCAN, with Löwdin's projections of the states", "program": "our DFT code", "known_error": "In our tests on 61 crystals, our DFT code and VASP agreed within 0.05 eV on a centre and 1 point on a share nine times in ten, but another choice of orbitals often changes a share by 10 to 60% of itself, and typically moves a centre by 0.1 eV, or by 0.3 for an early metal's d and 0.7 for a metal's p."}, "notes": ["Our DFT code projects the states on free atoms' orbitals, made orthogonal by Löwdin's method, and our own script averages over energy, so counts and shares are approximate.", "A shell's centre is the mean energy of the middle 80% of its filled states, over all its element's atoms, and its marks are the means around their 10% and 90% points. Its count includes its share of the bonds, so a formally empty shell has one too.", "Energies are from the Fermi level, and states are counted down to −17 eV. A shell may have gaps between its marks, so its centre is a mean and needn't be a level. Weight in a distant band can pull a mark far out, and the centre too.", "Densities of states are of both spins, and are converged to about 5%, except beside narrow peaks and in dips. Those at the Fermi level are averaged over about 0.1 eV, so beside a steep edge they take in its tail.", "The rest of the states lies in shells that aren't named, such as most elements' outer s, or in no orbital, as between the atoms. Most metals' empty p shells aren't projected on, so their neighbours' counts and shares take in part of that weight.", "The d shell of Y is wide enough to take in part of the neighbours' states, so its weight in the filled states and at the Fermi level can be too high.", "The remaining notes are on the crystal's structure and ground state.", "r²SCAN can give a metal moments that are too large, or that the real one lacks, and can choose the wrong order."], "values": {"filled_shells": {"Y 4d": {"electrons_per_atom": 2.3, "centre_eV": -1.12, "lower_mark_eV": -2.5, "upper_mark_eV": -0.2}, "Ti 3d": {"electrons_per_atom": 2.8, "centre_eV": -1.03, "lower_mark_eV": -2.3, "upper_mark_eV": -0.2}, "Nb 4d": {"electrons_per_atom": 4.5, "centre_eV": -1.41, "lower_mark_eV": -2.6, "upper_mark_eV": -0.5}}, "states_at_the_fermi_level_per_eV_per_atom": 1.18, "mean_states_per_eV_per_atom_in_ranges_from_the_fermi_level": {"−1.5 to 0 eV": 1.44, "−0.3 to 0 eV": 1.54, "0 to 0.3 eV": 0.94, "0 to 1.5 eV": 1.14}, "shares_at_the_fermi_level_percent": {"Ti 3d": 53, "Y 4d": 21, "Nb 4d": 11, "the rest": 15}, "states_at_the_fermi_level_per_eV_per_atom_of_its_element": {"Y 4d": 1.0, "Ti 3d": 1.24, "Nb 4d": 0.51}}, "structure": {"cell": {"a": 3.449, "c": 7.107}, "sites": [["Y", "1a", 0, 0, 0], ["Ti", "2h", 0.5, 0.5, 0.3027], ["Nb", "1b", 0, 0, 0.5]], "relaxed_in": "r²SCAN", "starting_structure": "a calculated one from the Alexandria database"}, "ground_state": {"method": "r²SCAN", "program": "our DFT code", "energy_above_hull_meV_per_atom": 118, "magnetic_order": "antiferromagnetic"}, "notes_on_the_results": {"notes": ["Within 1.5 eV of the Fermi level the density of states, per eV and atom and averaged over about 0.1 eV, is highest (2.07) at −1.00 eV. It stays above half of that from −1.18 to +0.08 eV. Within 1.5 eV of the Fermi level it is lowest (0.72) at +0.45 eV."]}, "run_times": {"this_property": ["Our DFT code, r²SCAN single point with density of states (8 atoms, 245 k-points, 1,960-point k-mesh for the density of states, spin-polarised): 26 s on 16 vCPUs (Intel Xeon)."]}}